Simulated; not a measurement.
{"formula": "CH4BaN6O4", "space_group": "P-1", "property": "orbital make-up of the electronic states", "method": {"name": "r²SCAN+rVV10, with Löwdin's projections of the states", "program": "our DFT code", "known_error": "In our tests on 61 crystals, our DFT code and VASP agreed within 0.05 eV on a centre and 1 point on a share nine times in ten, but another choice of orbitals often changes a share by 10 to 60% of itself, and typically moves a centre by 0.1 eV, or by 0.3 for an early metal's d and 0.7 for a metal's p."}, "notes": ["Our DFT code projects the states on free atoms' orbitals, made orthogonal by Löwdin's method, and our own script averages over energy, so counts and shares are approximate.", "A shell's centre is the mean energy of the middle 80% of its filled states, over all its element's atoms, and its marks are the means around their 10% and 90% points. Its count includes its share of the bonds, so a formally empty shell has one too.", "Energies are from the valence-band top, and states are counted down to −12 eV, or −17 for Ba 5p. A shell may have gaps between its marks, so its centre is a mean and needn't be a level. Weight in a distant band can pull a mark far out, and the centre too.", "The shares of the highest filled and the lowest empty state are means over any states that are degenerate with them. Those within 0.3 eV can differ, since a flatter band nearby can outweigh that state.", "The rest of the states lies in shells that aren't named, such as most elements' outer s, or in no orbital, as between the atoms. Most metals' empty p shells aren't projected on, so their neighbours' counts and shares take in part of that weight.", "The empty d shell of Ba is projected on for the shares, and not for the counts.", "The d shell of Ba is wide enough to take in part of the neighbours' states, so its weight in the filled states can be too high.", "These states are calculated without spin–orbit coupling, which would split Ba 5p.", "The remaining notes are on the crystal's structure and ground state.", "The gap in r²SCAN+rVV10 is typically 20 to 30% too narrow, by our tests."], "caution": "Some of these results are doubtful; see the notes after them.", "structure": {"cell": {"a": 6.569, "b": 7.137, "c": 8.177, "alpha": 103.29, "beta": 98.14, "gamma": 113.06}, "sites": [["Ba", "2i", 0.1592, 0.1315, 0.2986], ["C", "2i", 0.2481, 0.4778, 0.9305], ["O", "2i", 0.2148, 0.9307, 0.5551], ["O", "2i", 0.2217, 0.9846, 0.961], ["O", "2i", 0.2279, 0.5694, 0.3581], ["O", "2i", 0.3466, 0.801, 0.2169], ["N", "2i", 0.1771, 0.3079, 0.7876], ["N", "2i", 0.2003, 0.4431, 0.0825], ["N", "2i", 0.2606, 0.3893, 0.6667], ["N", "2i", 0.2606, 0.6088, 0.2173], ["N", "2i", 0.3699, 0.6597, 0.898], ["N", "2i", 0.3754, 0.5979, 0.7318], ["H", "2i", 0.2256, 0.7995, 0.496], ["H", "2i", 0.2668, 0.8683, 0.9566], ["H", "2i", 0.3611, 0.0222, 0.6411], ["H", "2i", 0.3674, 0.1109, 0.9795]], "relaxed_in": "r²SCAN+rVV10", "starting_structure": "a calculated one from the Materials Cloud three-dimensional crystals database, as copied in the data set Massive Atomic Diversity"}, "values": {"filled_shells": {"Ba 5p": {"electrons_per_atom": 6.0, "centre_eV": -10.48, "lower_mark_eV": -10.8, "upper_mark_eV": -9.1}, "C 2p": {"electrons_per_atom": 2.0, "centre_eV": -5.8, "lower_mark_eV": -10.5, "upper_mark_eV": -1.0}, "O 2p": {"electrons_per_atom": 4.8, "centre_eV": -3.67, "lower_mark_eV": -8.0, "upper_mark_eV": -1.1}, "N 2p": {"electrons_per_atom": 3.0, "centre_eV": -3.98, "lower_mark_eV": -9.1, "upper_mark_eV": -0.8}, "H 1s": {"electrons_per_atom": 0.4, "centre_eV": -7.11, "lower_mark_eV": -8.6, "upper_mark_eV": -4.3}}, "shares_within_0.3_eV_of_the_valence_band_top_percent": {"N 2p": 67, "O 2p": 23, "C 2p": 8, "the rest": 1}, "shares_within_0.3_eV_of_the_conduction_band_bottom_percent": {"N 2p": 61, "O 2p": 30, "C 2p": 3, "Ba 5d": 2, "H 1s": 1, "the rest": 3}, "shares_of_the_highest_filled_state_percent": {"N 2p": 72, "O 2p": 16, "C 2p": 10, "the rest": 1}, "shares_of_the_lowest_empty_state_percent": {"N 2p": 59, "O 2p": 31, "C 2p": 3, "Ba 5d": 2, "H 1s": 1, "the rest": 4}}, "ground_state": {"method": "r²SCAN+rVV10", "program": "our DFT code", "energy_above_hull_meV_per_atom": 362, "magnetic_order": "none"}, "notes_on_the_results": {"notes": ["What a shell has below the lowest energy that is counted, as in the 2s bands of N, O and F, is left out, so its count can be short. That limit may run through a band here, so the marks and centres of C 2p may depend on it.", "The highest energy at which Ba 5p holds most of the states is −10.38 eV, with no empty range between that and the next filled states."]}, "run_times": {"this_property": ["Our DFT code, r²SCAN+rVV10 single point with density of states, 2 runs (32 atoms, 80 k-points, 720-point k-mesh for the density of states): 92 to 93 s each on 16 vCPUs (AMD EPYC).", "Of these, the runs added for the analysis of the shells (methods run: r²SCAN+rVV10) used 25 vCPU-minutes.", "Of these, the runs added for the analysis of the band edges (methods run: r²SCAN+rVV10) used 25 vCPU-minutes.", "A calculation may also rest on runs that weren't added for it."]}}